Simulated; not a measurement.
{"film": "amorphous In–Ga–Zn oxide (In:Ga:Zn = 2:2:1)", "defect": "one added H", "method": "Plane-wave PAW DFT in VASP 6.6.1, with the potentials In_d, Ga_d_GW, Zn, O and H, at 450 eV, in a periodic amorphous cell of about 72 metal atoms, made self-consistent at the one k-point (¼, ¼, ¼). Each run begins with a rough one in PBEsol, which in a charged cell gives a BRMIX warning, as it starts from neutral atoms. Every run is a single point at a structure that r²SCAN relaxed in our DFT code, in a cell that a learned potential had quenched. A defect's structure is a minimum from a search about one site. It needn't be the lowest there, nor its charge the stable one. The cell has one defect for about 100 O, and a uniform background cancels any charge. Its O are matched to the perfect film's by the least movement, which also names any vacant site, and a distance from the defect is from the nearest of that site and its H. r²SCAN and LAK are meta-GGAs, and HSE06 is a screened hybrid. A shift is a core electron's binding energy, as XPS sees it, less its element's mean in the perfect cell. An initial-state shift has no hole, and is that of the depth of r²SCAN's 1s level, for the metals too. A shift with the hole comes from the cost in total energy of taking an electron from one atom's O 1s, In 3d, Ga 2p or Zn 2p shell and out of the cell, while the valence electrons relax, without spin, and the atoms and the other core electrons are held. That cost less the 1s level's depth is set against its mean over eight O, or two atoms of that metal, drawn at random from the perfect cell, and the difference is added to the initial-state shift. A defect's cell is aligned with the perfect one on the levels of the half of the atoms that lie furthest from the defect. The atoms described are any hydroxyl's O, the nearest metal to any H on metal and, where electrons are trapped, the nearby metal or pair of metals whose spheres gain most s electrons in r²SCAN. Beside an H, those must also match the metals that hold the electrons in our DFT code. If that leaves no O or no metal, the most changed one is added, which is that within 4 Å whose 1s level the defect moves most, up or down. In, Ga and Zn count as bonded to O within 2.65, 2.35 and 2.5 Å, and to H within 2.45, 2.2 and 2.25, and H to O within 1.3.", "film's_making": "The film is modelled by 8 cubic, periodic and stoichiometric cells of 168 atoms, with no surface and no hydrogen of their own. A learned potential cooled each from a melt, at 10 K/ps from 1,900 to 700 K, at no pressure. r²SCAN relaxed the cells to zero pressure, though a cube keeps a shear stress of about 1 GPa, and aged them: it put a vacancy (neutral, and +2) or a proton at each O, or a hydride beside each metal atom, relaxed, undid that and relaxed again, and kept any form that was over 0.04 eV lower with no O–O or metal–metal bond. A wider search can still find lower ones. A sputtered or ALD film isn't made so, and its structure may differ.", "known_errors": "An initial-state shift can have the wrong sign beside a defect: in our first 450 or so defects, r²SCAN's hole added 0.4 to 1.0 eV at a hydroxyl, and took 0.3 to 1.0 eV from a metal with trapped electrons, 0.2 ± 0.1 from a hydride's metal and 0.1 ± 0.2 from an O beside a vacancy. Beside a charged defect that was alone, with no free carriers, the shifts would be roughly 0.2 eV higher for each positive charge and lower for each negative one, which can be 100% of them, and that isn't added. The few drawn atoms leave the zero of the shifts with a hole unsure by about 0.04 eV, or 8% of a shift of 0.5 eV. In five defects' cells, a cutoff of 600 eV or four k-points moved r²SCAN's shifts by at most 0.01 eV, or 2% of their mean size. Between gases, such shifts were within about 5% of those of PySCF with all electrons, though each metal had only two or three gases. No larger cell was tried, and no second code has repeated a film.", "lab_check": "Against hydroxyls' measured O 1s shifts in eight crystalline hydroxides and oxyhydroxides, r²SCAN's were 14% (0.16 eV) off on average, mostly too small, which passes our bar of 25%. LAK's and HSE06's were 12% off. In amorphous InGaZnO₄, ZnGa₂O₄ and ZnAl₂O₄, seven separations of O 1s from a metal's line, less the same in that metal's own oxide, were 92% (0.23 eV) off in r²SCAN, which misses that bar, though the sources themselves scatter by 0.1 to 0.3 eV. The shifts of metal–metal bonds in GaSe and InSe had the right sign and were 33% too small, but are too few for a test. No shift at a vacancy or a hydride was checked.", "series": "XPS shifts: added H atoms in amorphous In–Ga–Zn oxide (In:Ga:Zn = 2:2:1)", "cell": {"name": "cell 1, site 90", "atoms_with_no_defect": "In28 Ga28 Zn14 O98", "side_Å": 12.92, "film's_density_g/cm³": 5.88}, "charge": "−1", "hydrogen_is": "a hydroxyl", "atoms_within_4_Å_of_the_defect_or_described_below,_by_their_numbers_in_this_cell,_xyz_in_Å": "H 168: 0.00 0.00 0.00; O 133: -0.39 0.38 0.80; O 125: 1.34 -0.68 -1.46; Ga 40: -0.09 2.29 1.38; O 157: 1.30 2.34 -0.15; Zn 60: 1.60 1.20 -1.81; O 160: 2.34 -0.51 1.47; In 25: -2.24 -0.30 1.80; In 1: 0.70 -0.63 2.76; O 119: -3.06 -0.03 -0.24; O 165: -0.88 -2.00 2.16; In 11: 2.47 -1.85 -0.09; Ga 30: 0.39 -1.31 -2.88; Zn 59: -2.59 1.88 -0.14; O 141: -1.29 -0.53 -2.91; O 74: 1.00 1.58 2.76; Ga 38: -2.68 -0.94 -1.78; O 90: 0.81 -3.29 -0.14; O 164: -1.92 2.18 1.86; In 12: 2.82 1.57 1.51; O 109: 0.13 1.92 -3.11; In 8: -1.17 3.03 -1.88; O 130: -1.12 0.17 3.62; O 117: -2.36 -2.74 -1.28", "about_this_form": ["Its H is bonded as at charge +1, and metals nearby trap the two further electrons. Except in Ga-rich films with no In, such forms nearly always lie over their site's form at +1 in HSE06, even with the Fermi level at the conduction edge."], "atoms": [{"line": "O 1s of atom 133", "is": "a hydroxyl's O", "neighbours_(and_how_many_O_each_metal_has)": "Ga at 2.01 Å (5 O), In at 2.21 Å (7 O), In at 2.46 Å (6 O); H at 0.971 Å", "from_the_defect_Å": 0.97, "in_the_perfect_film": "Zn at 1.90 Å (4 O), Ga at 1.98 Å (5 O), Zn at 2.08 Å (4 O), In at 2.26 Å (5 O)", "moved_from_there_Å": 2.39, "initial-state_shift_in_r²SCAN_eV": 0.22, "of_which_the_change_from_the_perfect_film_eV": 0.29, "shift_with_the_hole_eV": {"r²SCAN": 0.87, "LAK": 0.98, "HSE06": 0.85}}, {"line": "In 3d of atom 8", "is": "a metal with a share of the trapped electrons", "neighbours": "O at 2.11, 2.14 and 2.15 Å; nearest metal Zn at 2.52 Å", "from_the_defect_Å": 3.75, "in_the_perfect_film": "O at 2.03, 2.07, 2.07, 2.14 and 2.26 Å; nearest metal Zn at 3.07 Å", "moved_from_there_Å": 0.82, "s_electrons_gained_in_r²SCAN": 0.2, "initial-state_shift_in_r²SCAN_eV": 0.05, "of_which_the_change_from_the_perfect_film_eV": 0.01, "shift_with_the_hole_eV": {"r²SCAN": -0.39, "LAK": -0.43, "HSE06": -0.45}}], "other_atoms_within_4_Å": {"columns": "the atom (and its neighbours), its distance from the defect in Å, its initial-state shift in r²SCAN, and the change in that from the perfect film, in eV", "rows": ["O 125 (InGaZn) 2.09 0.23 0.27", "Ga 40 (5 O) 2.67 0.04 0.05", "O 157 (InGa2Zn) 2.68 0.40 0.24", "Zn 60 (4 O) 2.70 0.39 0.03", "O 160 (In3) 2.81 -0.37 0.08", "In 25 (7 O, was 6 O) 2.89 0.03 -0.09", "In 1 (6 O, was 5 O) 2.92 -0.02 -0.11", "O 119 (InGaZn) 3.07 -0.10 -0.15", "O 165 (In3) 3.07 -0.47 -0.15", "In 11 (5 O) 3.08 -0.20 0.14", "Ga 30 (4 O) 3.18 -0.03 0.12", "Zn 59 (3 O, was 4 O) 3.20 0.55 0.46", "O 141 (InGa2) 3.23 -0.10 0.03", "O 74 (In3Ga) 3.33 -0.29 -0.13", "Ga 38 (4 O) 3.35 -0.19 -0.01", "O 90 (In2Ga) 3.39 -0.01 0.19", "O 164 (InGa2Zn) 3.46 -0.07 -0.15", "In 12 (6 O) 3.56 0.40 0.39", "O 109 (In3Zn) 3.65 0.06 -0.14", "O 130 (In3Ga) 3.80 -0.58 -0.20", "O 117 (In2Ga) 3.84 0.20 -0.04"]}, "initial-state_shifts_in_r²SCAN_of_the_cell's_97_O_other_than_a_hydroxyl's": {"mean_change_from_the_perfect_film_of_the_12_within_4_Å_eV": -0.01, "greatest_eV": {"here": 1.06, "at_the_same_sites_in_the_perfect_film": 1.0}, "number_over_+0.8_eV": {"here": 2, "at_the_same_sites_in_the_perfect_film": 2}}, "rough_addition_to_the_shifts_beside_the_defect_if_it_were_alone,_with_no_background_or_free_carriers,_as_a_point_charge_in_the_film's_calculated_static_permittivity_eV": -0.21, "mean_seconds_for_one_hole_on_16_vCPUs,_with_the_last_two_starting_from_r²SCAN's_orbitals": {"the start in PBEsol": 206, "r²SCAN": 367, "LAK": 468, "HSE06": 2454}, "run_times": ["r²SCAN ground state, with core levels and field gradients, in VASP, 2 runs (168 to 169 atoms): 822 to 976 s each on 16 vCPUs (AMD EPYC, Intel Xeon).", "single points with a core hole in r²SCAN, then LAK, then HSE06, in VASP, 2 runs (169 atoms): 2,647 to 4,345 s each on 16 vCPUs (AMD EPYC, Intel Xeon).", "LAK ground state, with core levels and field gradients, in VASP (169 atoms): 879 s on 16 vCPUs (AMD EPYC).", "HSE06 ground state, with core levels and field gradients, in VASP (169 atoms): 3,935 s on 16 vCPUs (AMD EPYC)."]}